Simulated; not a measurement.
{"formula": "Co4Sn5", "space_group": "P2_1/m", "property": "magnetic ground state among collinear orders", "method": {"name": "r²SCAN", "program": "dft", "known_error": "On metals of V to Ni other than oxides and halides in our tests, it told rightly whether a magnet has a net moment or is an antiferromagnet in 82 of 96, made strong magnets' net moments 14% too large on average, and gave moments to 13 of 22 that have no magnetic order. Its competing phases and elements may have used any of our builds. Put on one zero, their energies agreed within 0.13 meV per atom in nine of ten, but about one magnetic run in fifty ended in another state."}, "notes": ["The moments are spins alone, and a site's is that within a sphere whose radius is about 0.4 of its atom's shortest bond.", "A label such as Co1 counts that element's sites, in the structure's order.", "The values with spin–orbit coupling rest on a further run, with no atom moved and the spins started along c. All the others leave it out.", "r²SCAN puts the magnetic metals Cr, Fe and Co too low in energy beside many of their compounds, so one that has been made can seem unstable, most of all where that element is among its competing phases. r²SCAN puts grey tin, the reference for Sn, about 0.1 eV per atom too far below white tin, the metal (against the real difference in Mehl et al., arXiv:2010.07168). So a metal's formation energy can be about 0.1 eV too high for each Sn atom, as our fit to measured intermetallics also finds, with a wide scatter. That changes its energy above the hull only where elemental Sn is a competing phase.", "Plain r²SCAN's moments in the antiferromagnetic metals that we tested were about right where the measured ones are large, but 1 to 2 μB too high where those are about 2 μB or less. Plain r²SCAN also gives moments, small or large, to many metals that have no magnetic order."], "caution": "Some of these results are doubtful; see the notes after them.", "structure": {"cell": {"a": 6.31, "b": 3.914, "c": 13.261, "beta": 101.43}, "sites": [["Co", "2e", 0.1136, 0.25, 0.2751], ["Co", "2e", 0.2095, 0.25, 0.0566], ["Co", "2e", 0.2467, 0.25, 0.7239], ["Co", "2e", 0.2958, 0.25, 0.506], ["Sn", "2e", -0.0048, 0.25, 0.8614], ["Sn", "2e", 0.4826, 0.25, 0.2372], ["Sn", "2e", 0.4834, 0.25, 0.9192], ["Sn", "2e", 0.6803, 0.25, 0.6202], ["Sn", "2e", 0.8814, 0.25, 0.4078]], "relaxed_in": "r²SCAN", "starting_structure": "a guess, made by putting other elements into a known structure and scaling its cell"}, "values": {"magnetic_order": "antiferromagnetic", "kind_of_order_is_decided_in_this_method": true, "net_moment_μB_per_formula_unit": 0.0, "site_moments_μB": {"Co1": [0.26, -0.26], "Co2": [1.14, -1.14], "Co3": [0.99, -0.99], "Co4": [1.31, -1.31]}, "with_spin_orbit": {"sizes_of_spin_moments_μB": {"Co": {"from": 0.23, "to": 1.3}}}, "without_it_on_the_same_k_points": {"sizes_of_spin_moments_μB": {"Co": {"from": 0.24, "to": 1.31}}}, "list_of_orders": [{"order": "the ground state's order (spins opposed in all of the Co3–Co4 pairs at 2.97 Å, half of the Co4–Co4 pairs at 3.26 Å, all of the Co2–Co4 pairs at 5.88 Å and all of the Co3–Co4 pairs at 6.12 Å)", "energy_meV_per_magnetic_atom": -51}, {"order": "spins opposed in all of the Co3–Co4 pairs at 2.97 Å, half of the Co4–Co4 pairs at 3.26 Å, none of the Co2–Co4 pairs at 5.88 Å and all of the Co3–Co4 pairs at 6.12 Å", "energy_meV_per_magnetic_atom": -50}, {"order": "spins opposed in all of the Co3–Co4 pairs at 2.97 Å, half of the Co4–Co4 pairs at 3.26 Å, all of the Co2–Co4 pairs at 5.88 Å and none of the Co3–Co4 pairs at 6.12 Å", "energy_meV_per_magnetic_atom": -41}, {"order": "spins opposed in all of the Co3–Co4 pairs at 2.97 Å, none of the Co4–Co4 pairs at 3.26 Å, none of the Co2–Co4 pairs at 5.88 Å and all of the Co3–Co4 pairs at 6.12 Å (0.7 to 1.2 μB on Co)", "energy_meV_per_magnetic_atom": 0}]}, "ground_state": {"method": "r²SCAN", "program": "dft", "energy_above_hull_meV_per_atom": 235}, "notes_on_the_results": {"notes": ["By their coarse meshes of k-points, the list's energies can be several meV off.", "Spins are opposed in all of the Co3–Co4 pairs at 2.97 Å and in half of the Co4–Co4 pairs at 3.26 Å.", "This is the lowest state found from 61 collinear starts. The list's distances and energies, per magnetic atom, are from rougher runs with fewer k-points, on one structure close to the final one. With the two compared states relaxed and with the full k-points, this state lies 44 meV per magnetic atom below the state that parallel spins led to. Some spins of a parallel start turned over by themselves, so there is no relaxed parallel state to compare with. The list leaves out further states, from −41 up. The atoms that count as magnetic here are 3/4 of the Co.", "In its magnetic order, a distortion strains the crystal by up to 0.4% and shifts atoms by up to 0.01 Å, which is averaged out in the structure that is given."]}}